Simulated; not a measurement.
{"formula": "RbLi6NbO6", "space_group": "R-3m", "property": "effective masses", "method": {"name": "r²SCAN without spin–orbit coupling or phonons, as the bare bands' conductivity masses, averaged over each edge's carriers at 300 K", "program": "The DFT code and BoltzTraP2 26.3.1"}, "notes": ["A carrier's mass is the harmonic mean over directions.", "The distance to the next band is the least at one k-point, among the states within 0.1 eV of the edge.", "Coordinates of k are in the reciprocal axes of the conventional cell.", "The remaining notes are on the crystal's structure and ground state.", "In a wide-gap oxide of Ti, V, Nb, Ta, Mo or W, the gap in r²SCAN is typically 0 to 15% below the measured edge of absorption, by our tests."], "caution": "Some of these results are doubtful; see the notes after them.", "values": {"electron_mass_mₑ": 5.4, "electron_masses_by_direction_mₑ": {"in the ab plane": 5.5, "along c": 5.3}, "electron_density_of_states_mass_mₑ": 7.9, "effective_density_of_conduction_states_at_300_K_per_cm3": 5.5e+20, "conduction_bottom_at": "zone-boundary point k = (0.5, 0.5, 0)", "distance_to_the_next_conduction_band_eV": 0.09, "hole_mass_mₑ": 2.0, "hole_masses_by_direction_mₑ": {"in the ab plane": 1.6, "along c": 4.3}, "hole_density_of_states_mass_mₑ": 2.2, "effective_density_of_valence_states_at_300_K_per_cm3": 7.9e+19, "valence_top_at": "Γ", "distance_to_the_next_valence_band_eV": 0.14}, "structure": {"cell": {"a": 8.239, "c": 7.247}, "sites": [["Rb", "3a", 0, 0, 0], ["Li", "18g", 0.3428, 0, 0.5], ["Nb", "3b", 0, 0, 0.5], ["O", "18h", 0.1186, 0.8814, 0.652]], "relaxed_in": "r²SCAN", "starting_structure": "a calculated one, made by putting other elements into a structure from the Materials Project or the Crystallography Open Database and relaxing it with the learned potential PET-OMat"}, "ground_state": {"method": "r²SCAN", "program": "dft", "energy_above_hull_meV_per_atom": 0, "magnetic_order": "none"}, "notes_on_the_results": {"on_the_method": {"known_error": "We have no test on bands as narrow as its electrons', whose masses depend strongly on the functional, and whose real carriers often hop as small polarons, while in our tests the holes' masses of nine semiconductors were 13% off HSE06's."}}, "run_times": {"this_property": ["r²SCAN single point with band energies, 2 runs (14 atoms, 80 k-points): 8 s (bands at 52 k-points) and 8 s (bands at 39 k-points) on 4 vCPUs (AMD EPYC).", "r²SCAN single point with band energies, 3 runs (14 atoms, 80 k-points): from 9 s to 13 s (both of those: bands at 320 k-points) on 16 vCPUs, summing to 34 s.", "BoltzTraP2, band interpolation and Boltzmann transport (14 atoms, 7 bands, 287 irreducible k-points): 6 s on 4 vCPUs (Intel Xeon).", "Together these used 11 vCPU-minutes."]}}